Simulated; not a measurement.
{"formula": "Ca3Ir4Al7", "space_group": "C2/m", "property": "relaxed structure and formation energy", "method": {"name": "r²SCAN", "program": "our DFT code", "known_error": "On alloys and other crystals with few anions or none in our tests, it missed measured formation enthalpies by 0.05 eV per atom and volumes by 1.5% on average. Its competing phases and elements may have used any of our builds. Put on one zero, their energies agreed within 0.13 meV per atom in nine of ten, but about one magnetic run in fifty ended in another state."}, "notes": ["A learned potential took the relaxation's first steps, and DFT finished it. No distortion of lower symmetry was looked for, except any that an order of spins or orbitals brings, so the crystal may be unstable against one.", "The values with spin–orbit coupling rest on a further run, with no atom moved. All the others leave it out. In our tests on six compounds, our DFT code and VASP differed by 0.01 eV per atom on average in the coupling's effect on the formation energy.", "The hull is built from a list of measured and predicted phases of these elements, in the same method. Most of those were relaxed by a learned potential and then loosely by DFT, which in a few left the potential's cell as it was.", "In our tests the cohesive energies of 22 transition metals missed by 0.4 eV per atom on average, and a compound carries its elements' errors in proportion.", "The states at the Fermi level are averaged over about 0.1 eV.", "A label such as Ca1 counts that element's sites, in the structure's order.", "The formation energy is relative to fcc Ca, fcc Ir and fcc Al.", "Our list of phases has no other structure of this formula, so none was compared."], "structure": {"cell": {"a": 15.476, "b": 4.23, "c": 9.522, "beta": 125.02}, "sites": [["Ca", "2a", 0, 0, 0], ["Ca", "4i", 0.3084, 0, 0.3006], ["Ir", "4i", 0.1075, 0, 0.819], ["Ir", "4i", 0.3345, 0, 0.7151], ["Al", "2c", 0, 0, 0.5], ["Al", "4i", 0.1621, 0, 0.4199], ["Al", "4i", 0.3114, 0, 0.9744], ["Al", "4i", 0.4959, 0, 0.7207]], "relaxed_in": "r²SCAN", "before_relaxation": {"source": "a calculated one from the Alexandria database", "space_group": "C2/m", "cell": {"a": 15.647, "b": 4.247, "c": 9.546, "beta": 124.97}, "sites": [["Ca", "2a", 0, 0, 0], ["Ca", "4i", 0.3086, 0, 0.3011], ["Ir", "4i", 0.1092, 0, 0.8217], ["Ir", "4i", 0.3364, 0, 0.717], ["Al", "2c", 0, 0, 0.5], ["Al", "4i", 0.1632, 0, 0.4221], ["Al", "4i", 0.312, 0, 0.9729], ["Al", "4i", 0.4964, 0, 0.7193]]}}, "values": {"formation_energy_eV_per_atom": -0.714, "energy_above_hull_meV_per_atom": 113, "cohesive_energy_eV_per_atom": 4.99, "band_gap_eV": 0.0, "states_at_fermi_level_per_eV_per_atom": 0.41, "unenhanced_sommerfeld_coefficient_mJ_per_K2_per_mol_of_atoms": 0.97, "density_g_per_cm3": 7.01, "volume_Å3_per_atom": 18.23, "magnetic_order": "none", "formation_energy_with_spin_orbit_eV_per_atom": -0.7, "band_gap_with_spin_orbit_eV": 0.0, "states_at_fermi_level_with_spin_orbit_per_eV_per_atom": 0.42, "dimensions_of_bonding": 3, "is_polar": false, "nearest_neighbours_Å": {"Ir–Al": 2.47, "Ca–Ir": 3.0}, "neighbours": {"Ca1": "6 Ir (2 at 3.00 and 4 at 3.23 Å) and 10 Al (2 at 3.28, 4 at 3.37 and 4 at 3.50 Å)", "Ca2": "4 Ir (2 at 3.00 and 2 at 3.03 Å) and 10 Al at 3.03 to 3.33 Å", "Ir1": "6 Al at 2.49 to 2.66 Å and 3 Ca (1 at 3.00 and 2 at 3.03 Å)", "Ir2": "5 Al at 2.47 to 2.69 Å and 4 Ca (2 at 3.00 and 2 at 3.23 Å)", "Al1": "2 Ir at 2.49 Å (180° apart), 6 Al at 3.01 Å and 4 Ca at 3.23 Å [distorted cuboctahedron]", "Al2 and Al4": "3 Ir at 2.47 to 2.54 Å, 5 Al at 2.72 to 3.07 Å and 4 Ca at 3.06 to 3.37 Å", "Al3": "4 Ir (1 at 2.61, 2 at 2.66 and 1 at 2.69 Å), 3 Al (1 at 2.72 and 2 at 3.06 Å) and 5 Ca (2 at 3.03, 1 at 3.13 and 2 at 3.50 Å)"}, "shortest_distances_of_other_pairs_Å": {"Ca–Ca": 3.91, "Ir–Ir": 3.97}, "lowest_mixture_of_other_formulas": [{"formula": "Ca6Ir7Al16", "space_group": "Fm-3m", "share_of_atoms": 0.691, "formation_energy_eV_per_atom": -0.821, "structure_is_by_analogy": true}, {"formula": "CaIrAl", "space_group": "P4/nmm", "share_of_atoms": 0.214, "formation_energy_eV_per_atom": -0.751, "structure_is_from": "our own calculations"}, {"formula": "IrAl", "space_group": "Pm-3m", "share_of_atoms": 0.095, "formation_energy_eV_per_atom": -1.037, "structure_is_from": "the Materials Project"}], "energy_above_that_mixture_meV_per_atom": 113}, "notes_on_the_results": {"notes": ["No lower state came from starting with parallel or opposed spins."]}, "run_times": {"relaxation_and_ground_state": ["The learned potential PET-MAD, first guess at the structure, which DFT may not use (14 atoms): 11 s on 4 vCPUs (Intel Xeon).", "Our DFT code, r²SCAN single point, 5 runs (14 atoms): from 20 s (144 k-points, light settings) to 32 s (40 k-points, spin-polarised) on 4 vCPUs (Intel Xeon), summing to 2.1 min.", "Our DFT code, r²SCAN single point, 8 runs: from 7 s (14 atoms, 135 k-points, spin-polarised, light settings) to 71 s (28 atoms, 72 k-points, spin-polarised, light settings) on 16 vCPUs, summing to 3.4 min.", "Our DFT code, r²SCAN relaxation, 2 runs (14 atoms, 5 steps): 13 s (160 k-points) and 18 s (400 k-points) on 16 vCPUs (AMD EPYC).", "Our DFT code, r²SCAN single point with band energies (14 atoms, 189 k-points, bands at 270 k-points): 13 s on 16 vCPUs (AMD EPYC).", "Our DFT code, r²SCAN single point with density of states (14 atoms, 81 k-points, 648-point k-mesh for the density of states): 12 s on 16 vCPUs (Intel Xeon).", "Our DFT code, r²SCAN+SOC single point with density of states (14 atoms, 81 k-points, 648-point k-mesh for the density of states): 35 s on 16 vCPUs (AMD EPYC).", "Together these used 87 vCPU-minutes."]}}